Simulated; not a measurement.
{"formula": "Sr2ZnZrSe5", "space_group": "Cmc2_1", "property": "effective masses", "method": {"name": "r²SCAN+rVV10 without spin–orbit coupling or phonons, as the bare bands' conductivity masses, averaged over each edge's carriers at 300 K", "program": "The DFT code and BoltzTraP2 26.3.1", "known_error": "In our tests against HSE06 with spin–orbit coupling, r²SCAN's mean masses were 8% off for the electrons of 12 semiconductors and 13% off for the holes of nine, which were mostly too light."}, "notes": ["A carrier's mass is the harmonic mean over directions.", "The distance to the next band is the least at one k-point, among the states within 0.1 eV of the edge.", "Coordinates of k are in the reciprocal axes of the conventional cell."], "caution": "The crystal's structure or ground state is in some doubt; see the notes after the results.", "values": {"electron_mass_mₑ": 0.53, "electron_masses_by_direction_mₑ": {"along a": 0.21, "along c": 1.1, "along b": 12}, "electron_density_of_states_mass_mₑ": 1.1, "effective_density_of_conduction_states_at_300_K_per_cm3": 2.7e+19, "conduction_bottom_at": "zone-boundary point k = (0, 1, 0)", "distance_to_the_next_conduction_band_eV": 0.18, "hole_mass_mₑ": 0.84, "hole_masses_by_direction_mₑ": {"along c": 0.58, "along a": 0.94, "along b": 1.3}, "hole_density_of_states_mass_mₑ": 0.95, "effective_density_of_valence_states_at_300_K_per_cm3": 2.3e+19, "valence_top_at": "Γ", "distance_to_the_next_valence_band_eV": 0.0}, "structure": {"cell": {"a": 4.036, "b": 17.909, "c": 12.687}, "sites": [["Sr", "4a", 0, 0.1101, 0], ["Sr", "4a", 0, 0.1247, 0.3696], ["Zn", "4a", 0, 0.4436, 0.2408], ["Zr", "4a", 0, 0.2083, 0.6664], ["Se", "4a", 0, 0.057, 0.6334], ["Se", "4a", 0, 0.2863, 0.0228], ["Se", "4a", 0, 0.304, 0.3132], ["Se", "4a", 0, 0.3549, 0.6802], ["Se", "4a", 0, 0.5006, 0.4084]], "relaxed_in": "r²SCAN+rVV10", "starting_structure": "a calculated one from the Alexandria database"}, "ground_state": {"method": "r²SCAN+rVV10", "program": "dft", "energy_above_hull_meV_per_atom": 18, "magnetic_order": "none"}, "notes_on_the_results": {"notes": ["The remaining notes are on the crystal's structure and ground state.", "At its size, the gap in r²SCAN+rVV10 is typically 20 to 40% too narrow, by our tests, and can be under half the real one."]}, "run_times": {"this_property": ["r²SCAN+rVV10 single point with band energies, 6 runs (18 atoms, 81 k-points): from 18 s (bands at 28 k-points) to 94 s (bands at 246 k-points) on 16 vCPUs (AMD EPYC), summing to 5.5 min.", "BoltzTraP2, band interpolation and Boltzmann transport (18 atoms, 7 bands, 573 irreducible k-points): 12 s on 4 vCPUs (AMD EPYC).", "Together these used 90 vCPU-minutes."]}}